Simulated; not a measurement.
{"formula": "Zr2IrGe2", "space_group": "C2/m", "property": "plasma frequency and Fermi velocity", "method": {"name": "r²SCAN", "program": "The DFT code and BoltzTraP2 26.3.1", "known_error": "In our tests on 28 metals, its plasma frequencies missed the measured ones by 13% in the median and were mostly too high, most of all in the magnets Fe and FeSn, at 1.7 and 2.6 times the measured."}, "notes": ["BoltzTraP2 interpolated the bands from 884 irreducible k-points. The sums over the Fermi surface are at 300 K, without spin–orbit coupling. The plasma frequency is Drude's, unscreened. All electrons are taken to have one mean free path λ, which isn't calculated. Correlations that make electrons heavier are left out."], "structure": {"cell": {"a": 10.051, "b": 4.06, "c": 9.893, "beta": 116.61}, "sites": [["Zr", "4i", 0.0052, 0, 0.1764], ["Zr", "4i", 0.1843, 0, 0.6132], ["Ir", "4i", 0.2831, 0, 0.1718], ["Ge", "4i", 0.3555, 0, 0.952], ["Ge", "4i", 0.4611, 0, 0.614]], "relaxed_in": "r²SCAN", "starting_structure": "a calculated one from the Alexandria database"}, "values": {"plasma_frequency_eV": 3.17, "rms_fermi_velocity_1e5_m_per_s": 3.7, "resistivity_times_mean_free_path_1e-16_ohm_m2": 20.2, "lowest_plasma_frequency_eV": 2.38, "highest_plasma_frequency_eV": 3.55, "resistivity_times_mean_free_path_along_best_axis_1e-16_ohm_m2": 15.4, "resistivity_times_mean_free_path_along_worst_axis_1e-16_ohm_m2": 37.6}, "ground_state": {"method": "r²SCAN", "program": "dft", "energy_above_hull_meV_per_atom": 45, "magnetic_order": "none"}, "notes_on_the_results": {"notes": ["The plasma frequency is 3.55 eV at 14° from a, 3.44 along b and 2.38 at 14° from the normal to the ab plane, with a root mean square of 3.17. On their own k-mesh, these sums have 0.51 states per eV and atom at the Fermi level.", "The resistivity times λ is 15.4 × 10⁻¹⁶ Ω m² at 9° from a, 17.6 along b and 37.6 at 9° from the normal to the ab plane, with a harmonic mean of 20.2."]}, "run_times": {"this_property": ["r²SCAN single point with band energies, 5 runs (10 atoms, 288 k-points): from 11 s (bands at 134 k-points) to 27 s (bands at 884 k-points) on 16 vCPUs (AMD EPYC), summing to 98 s.", "BoltzTraP2, band interpolation and Boltzmann transport, 3 runs (10 atoms, 6 bands): from 4 s (134 irreducible k-points) to 6 s (884 irreducible k-points) on 4 vCPUs (AMD EPYC), summing to 14 s.", "Together these used 27 vCPU-minutes."]}}